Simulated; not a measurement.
{"formula": "Zr2TiGe2", "space_group": "P4/mbm", "property": "magnetic ground state among collinear orders", "method": {"name": "r²SCAN", "program": "dft", "known_error": "On metals with no moment on V to Ni or in an f shell in our tests, it told rightly whether a magnet has a net moment or is an antiferromagnet in 4 of 7, gave moments to 7 of 18 that have no magnetic order, and made weak magnets' moments several times too large. Its competing phases and elements may have used any of our builds. Put on one zero, their energies agreed within 0.13 meV per atom in nine of ten, but about one magnetic run in fifty ended in another state."}, "notes": ["The moments are spins alone, and a site's is that within a sphere whose radius is about 0.4 of its atom's shortest bond.", "r²SCAN can give a metal moments that are too large, or that the real one lacks, and can choose the wrong order."], "caution": "Some of these results are doubtful; see the notes after them.", "values": {"magnetic_order": "antiferromagnetic", "kind_of_order_is_decided_in_this_method": true, "net_moment_μB_per_formula_unit": 0.0, "site_moments_μB": {"Ti": [0.89, -0.89]}, "list_of_orders": [{"order": "the ground state's order (spins opposed in all of the Ti–Ti pairs at 3.82 Å, all at 4.92 Å and none at 6.96 Å)", "energy_meV_per_magnetic_atom": -46}, {"order": "spins opposed in all of the Ti–Ti pairs at 3.82 Å, none at 4.92 Å and none at 6.96 Å", "energy_meV_per_magnetic_atom": -40}, {"order": "spins opposed in all of the Ti–Ti pairs at 3.82 Å, half at 4.92 Å and all at 6.96 Å", "energy_meV_per_magnetic_atom": -32}, {"order": "spins opposed in all of the Ti–Ti pairs at 3.82 Å, half at 4.92 Å and half at 6.96 Å", "energy_meV_per_magnetic_atom": -31}, {"order": "parallel spins (0.7 μB on Ti)", "energy_meV_per_magnetic_atom": 0}]}, "structure": {"cell": {"a": 6.974, "c": 3.812}, "sites": [["Zr", "4g", 0.1712, 0.6712, 0], ["Ti", "2b", 0, 0, 0.5], ["Ge", "4h", 0.3681, 0.8681, 0.5]], "relaxed_in": "r²SCAN", "starting_structure": "a calculated one from the Alexandria database"}, "ground_state": {"method": "r²SCAN", "program": "dft", "energy_above_hull_meV_per_atom": 30}, "notes_on_the_results": {"notes": ["By their coarse meshes of k-points, the list's energies can be several meV off.", "Spins are opposed in all of the Ti–Ti pairs at 3.81 Å and in all at 4.93 Å.", "This is the lowest state found from nine collinear starts. The list's distances and energies, per Ti, are from rougher runs with fewer k-points, on the structure relaxed from parallel spins. With the two compared states relaxed and with the full k-points, this state lies 49 meV per Ti below parallel spins. The list leaves out further states, from +17.8 up."]}}